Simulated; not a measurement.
{"formula": "ScAgZn4", "space_group": "F-43m", "property": "plasma frequency and Fermi velocity", "method": {"name": "r²SCAN", "program": "The DFT code and BoltzTraP2 26.3.1", "known_error": "In our tests on 28 metals, its plasma frequencies missed the measured ones by 13% in the median and were mostly too high, most of all in the magnets Fe and FeSn, at 1.7 and 2.6 times the measured."}, "notes": ["BoltzTraP2 interpolated the bands from 1240 irreducible k-points. The sums over the Fermi surface are at 300 K, without spin–orbit coupling. The plasma frequency is Drude's, unscreened. All electrons are taken to have one mean free path λ, which isn't calculated. Correlations that make electrons heavier are left out."], "structure": {"cell": {"a": 7.244}, "sites": [["Sc", "4a", 0, 0, 0], ["Ag", "4c", 0.25, 0.25, 0.25], ["Zn", "16e", 0.6255, 0.6255, 0.6255]], "relaxed_in": "r²SCAN", "starting_structure": "a calculated one from the Alexandria database"}, "values": {"plasma_frequency_eV": 4.93, "rms_fermi_velocity_1e5_m_per_s": 5.37, "resistivity_times_mean_free_path_1e-16_ohm_m2": 11.5}, "ground_state": {"method": "r²SCAN", "program": "dft", "energy_above_hull_meV_per_atom": 67, "magnetic_order": "none"}, "notes_on_the_results": {"notes": ["On their own k-mesh, these sums have 0.51 states per eV and atom at the Fermi level."]}, "run_times": {"this_property": ["r²SCAN single point with band energies, 7 runs (6 atoms, 8×8×8 k-mesh): from 12 s (bands at 35 k-points) to 42 s (bands at 320 k-points) on 4 vCPUs (Intel Xeon), summing to 3.4 min.", "r²SCAN single point with band energies, 2 runs (6 atoms, 8×8×8 k-mesh): 11 s (bands at 455 k-points) and 22 s (bands at 1,240 k-points) on 16 vCPUs (Intel Xeon).", "BoltzTraP2, band interpolation and Boltzmann transport, 5 runs (6 atoms): from 5 s (2 bands, 35 irreducible k-points) to 25 s (4 bands, 1,240 irreducible k-points) on 4 vCPUs (AMD EPYC), summing to 51 s.", "Together these used 26 vCPU-minutes."]}}